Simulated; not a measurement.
{"formula": "Co4RhAl5", "space_group": "P4/mmm", "property": "orbital make-up of the electronic states", "method": {"name": "r²SCAN, with Löwdin's projections of the states", "program": "our DFT code", "known_error": "In our tests on 61 crystals, our DFT code and VASP agreed within 0.05 eV on a centre and 1 point on a share nine times in ten, but another choice of orbitals often changes a share by 10 to 60% of itself, and typically moves a centre by 0.1 eV, or by 0.3 for an early metal's d and 0.7 for a metal's p."}, "notes": ["Our DFT code projects the states on free atoms' orbitals, made orthogonal by Löwdin's method, and our own script averages over energy, so counts and shares are approximate.", "A shell's centre is the mean energy of the middle 80% of its filled states, over all its element's atoms, and its marks are the means around their 10% and 90% points. Its count includes its share of the bonds, so a formally empty shell has one too.", "Energies are from the Fermi level, and states are counted down to −12 eV, or −17 for Al 3p. A shell may have gaps between its marks, so its centre is a mean and needn't be a level. Weight in a distant band can pull a mark far out, and the centre too.", "Densities of states are of both spins, and are converged to about 5%, except beside narrow peaks and in dips. Those at the Fermi level are averaged over about 0.1 eV, so beside a steep edge they take in its tail.", "The rest of the states lies in shells that aren't named, such as most elements' outer s, or in no orbital, as between the atoms. Most metals' empty p shells aren't projected on, so their neighbours' counts and shares take in part of that weight.", "The remaining notes are on the crystal's structure and ground state.", "r²SCAN puts the magnetic metals Cr, Fe and Co too low in energy beside many of their compounds, so one that has been made can seem unstable, most of all where that element is among its competing phases.", "r²SCAN can give a metal moments that are too large, or that the real one lacks, and can choose the wrong order."], "structure": {"cell": {"a": 2.88, "c": 14.176}, "sites": [["Co", "2g", 0, 0, 0.2057], ["Co", "2g", 0, 0, 0.4018], ["Rh", "1a", 0, 0, 0], ["Al", "1d", 0.5, 0.5, 0.5], ["Al", "2h", 0.5, 0.5, 0.109], ["Al", "2h", 0.5, 0.5, 0.3041]], "relaxed_in": "r²SCAN", "starting_structure": "a calculated one from the Alexandria database"}, "values": {"filled_shells": {"Co 3d": {"electrons_per_atom": 8.1, "centre_eV": -1.89, "lower_mark_eV": -3.9, "upper_mark_eV": -0.9}, "Rh 4d": {"electrons_per_atom": 8.5, "centre_eV": -3.38, "lower_mark_eV": -5.8, "upper_mark_eV": -1.6}, "Al 3p": {"electrons_per_atom": 2.3, "centre_eV": -4.37, "lower_mark_eV": -8.2, "upper_mark_eV": -1.5}}, "states_at_the_fermi_level_per_eV_per_atom": 0.24, "mean_states_per_eV_per_atom_in_ranges_from_the_fermi_level": {"−1.5 to 0 eV": 1.03, "−0.3 to 0 eV": 0.3, "0 to 0.3 eV": 0.22, "0 to 1.5 eV": 0.41}, "shares_at_the_fermi_level_percent": {"Co 3d": 61, "Al 3p": 22, "Rh 4d": 6, "the rest": 11}, "states_at_the_fermi_level_per_eV_per_atom_of_its_element": {"Co 3d": 0.37, "Rh 4d": 0.15, "Al 3p": 0.1}}, "ground_state": {"method": "r²SCAN", "program": "our DFT code", "energy_above_hull_meV_per_atom": 8, "magnetic_order": "antiferromagnetic"}, "notes_on_the_results": {"notes": ["Within 1.5 eV of the Fermi level the density of states, per eV and atom and averaged over about 0.1 eV, is highest (2.26) at the lower end of that range. Within 1.5 eV of the Fermi level it is lowest (0.22) at +0.20 eV."]}, "run_times": {"this_property": ["Our DFT code, r²SCAN single point with density of states (20 atoms, 432 k-points, 1,587-point k-mesh for the density of states, spin-polarised): 1.7 min on 16 vCPUs (AMD EPYC)."]}}